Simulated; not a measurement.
{"material": "amorphous SiO₂/largely crystalline HfO₂ with an oxide layer of 50% Eu and 50% La", "family": "dipole layers between amorphous silica and largely crystalline hafnia", "design": {"dopant": "La", "codopant": "Eu", "share": 50}, "added_cations_1e14_per_cm2": {"Eu": 3.63, "La": 3.63}, "method": "Learned potentials made this structure. NEP89 quenched the two films, and PET-MAD relaxed them, and then, with every mass set to 25 u, melted the middle of the stack at 5000 K, held it at 3200 K for 4.5 ps, cooled it to 1400 K in 9 ps and then to 100 K, and relaxed it. r²SCAN in VASP at 420 eV (PAW, Γ point, dipole correction) then relaxed it for up to 12 steps, towards 0.12 eV/Å. Atoms tagged 0 stayed where the potentials put them, and those tagged 2 moved as one body. A threshold shift is the vacuum step of a blank, which is the same stack with a layer of HfO₂, less this stack's. The learned potential is poor for open 4f shells, so it melted Y in place of Eu, and only the DFT relaxation tells the two apart. There Eu is trivalent, with its 4f electrons held in the core, so their levels are left out of the gap. Our DFT code has no PAW file of Eu, Gd or Yb with 4f in the core, so VASP calculated these cells. The undoped ones are our DFT code's.", "check_against_measurements": "This method missed its check: for six elements, differences between mean shifts were 0.32 V off, where 0.25 was allowed and predicting no change gives 0.44. That supports a large change's direction, and not its size. The other quantities are unchecked. No measured shift was compared for Eu.", "limits": "There is no silicon channel, gate metal or fixed charge, and the layer was put at the interface by hand. The potentials have no explicit long-range electrostatics. PET-MAD's energies favour large dipoles more than r²SCAN's do, so it probably exaggerates differences between layers. The slab's free faces can set its gap. The melt's height is fixed by an assumed volume for each oxide, which the added thickness mostly repeats.", "note": "This is one small glass. Its step scatters from glass to glass by 0.6 to 1.2 V, depending on the layer, so only the mean of many is a prediction. A state's shares are of its weight inside VASP's PAW spheres, and another division would give other shares.", "zero_of_the_shifts": "The blank only adds HfO₂ to HfO₂, which should shift nothing, yet its vacuum step lies 0.26 ± 0.05 V from that of the stack with no layer, for an unknown cause. So the zero of these shifts is unsure by about that much, and those from the blank were mostly more negative than the measured ones.", "threshold_shift_of_all_cells_V": {"mean": -0.536, "standard_error": 0.068, "cells": 127, "mean_from_the_stack_with_no_layer": -0.275}, "r2SCAN": {"vacuum_step_hafnia_less_silica_eV": -1.806, "slab_gap_eV": 3.945, "highest_filled_state_shares": {"O": 0.9, "Si": 0.0, "Hf": 0.0, "La": 0.03, "Eu": 0.07}, "lowest_empty_state_shares": {"O": 0.15, "Si": 0.0, "Hf": 0.85, "La": 0.0, "Eu": 0.0}, "threshold_shift_V": 0.188, "largest_force_left_eV_per_angstrom": 0.504, "dopants": {"Eu": {"effective_coordination_number": 5.71, "oxygen_bond_angstrom": 2.317, "share_of_its_oxygens_on_Si": 0.5, "share_of_its_oxygens_on_Hf": 0.44}, "La": {"effective_coordination_number": 5.58, "oxygen_bond_angstrom": 2.486, "share_of_its_oxygens_on_Si": 0.65, "share_of_its_oxygens_on_Hf": 0.35}}, "Si_O_Si_bridges": 41, "oxygens_on_one_Si": 14, "O_O_bonds": 0}, "structure_from_the_learned_potentials": {"cell_angstrom": [10.5, 10.5, 29.0], "elements": "O O O O Si O Si O O O O O Si O O Si Si Si O Si Si O O O Si O Si O O Si O O O Si O O O O O Si Si O O Si O O O O O Si Si O O O O O O Si Si O Si O O O Si Si O O Si O O Si O O Hf Hf O O O O O O O O O Hf Hf O Hf O Hf Hf Hf Hf O O Hf O Hf O O O O O O O O Hf Hf O Hf Hf Hf O O O Hf O O O O O O Hf O Hf O O O O O O Hf Hf O O O Hf O O O O Hf Hf La Eu O La O O La O O Eu O O O La O Eu O Eu O O", "tags": "10110000110111101011100100001110110111110001000101110100000011100101001011211212112221121211122221221211121222221122222121121111121221211112221211111111111111111111", "positions_angstrom": [[2.529, 7.228, 10.262], [8.443, 6.073, 7.602], [2.687, 4.434, 11.95], [4.48, 4.495, 13.75], [9.724, 2.888, 8.083], [2.887, 0.908, 7.787], [4.263, 3.494, 6.755], [10.034, 6.24, 5.592], [0.868, 9.165, 9.872], [2.221, 4.828, 9.478], [4.219, 4.968, 6.088], [9.456, 6.338, 10.218], [3.517, 1.786, 9.019], [4.007, 6.849, 12.523], [8.294, 2.323, 16.562], [7.697, 0.242, 5.613], [9.69, 0.371, 13.354], [8.454, 5.959, 5.968], [6.15, 1.264, 11.757], [2.015, 3.745, 10.657], [3.301, 5.458, 13.107], [3.634, 6.554, 7.95], [2.22, 6.694, 5.786], [10.061, 0.96, 11.847], [1.938, 1.7, 6.701], [7.77, 4.581, 5.378], [6.352, 8.117, 5.872], [4.83, 7.526, 5.728], [7.318, 4.861, 9.492], [5.729, 0.152, 10.623], [6.656, 5.509, 11.904], [3.028, 2.708, 5.999], [8.92, 8.85, 8.84], [8.817, 5.455, 9.059], [8.655, 2.882, 6.895], [9.393, 1.972, 9.423], [7.948, 6.844, 18.684], [5.275, 9.392, 11.639], [2.572, 2.278, 10.236], [9.701, 2.307, 10.992], [7.491, 9.409, 8.256], [9.236, 10.458, 5.169], [0.541, 7.594, 7.686], [1.612, 8.311, 11.071], [6.641, 9.567, 5.14], [3.904, 3.24, 8.347], [10.012, 4.357, 8.718], [6.852, 10.072, 9.623], [6.643, 8.289, 7.455], [3.294, 6.062, 9.447], [6.322, 5.896, 10.351], [2.743, 9.13, 11.942], [7.672, 0.173, 7.247], [6.488, 2.092, 14.622], [0.144, 10.117, 7.454], [0.609, 8.67, 5.285], [5.844, 3.1, 6.584], [0.024, 8.908, 8.534], [0.727, 7.261, 6.086], [7.322, 1.73, 5.06], [8.028, 2.504, 15.002], [0.492, 3.37, 11.136], [0.488, 7.906, 12.132], [1.306, 0.767, 5.529], [0.179, 10.134, 5.824], [4.121, 8.479, 12.534], [0.671, 2.4, 7.502], [4.731, 5.585, 10.051], [3.73, 6.478, 6.352], [7.495, 7.1, 5.326], [4.615, 0.813, 9.664], [7.357, 3.101, 5.967], [10.315, 5.381, 20.334], [2.462, 10.262, 18.921], [7.424, 7.135, 23.511], [0.908, 3.72, 19.867], [4.942, 0.152, 18.156], [8.572, 1.886, 23.939], [2.762, 7.484, 18.729], [8.898, 3.637, 22.126], [7.488, 9.178, 19.431], [0.031, 8.84, 20.213], [3.322, 5.382, 23.937], [0.924, 3.633, 21.934], [0.885, 8.885, 23.892], [0.735, 0.232, 19.792], [8.924, 2.156, 18.425], [8.573, 8.884, 23.94], [3.57, 1.649, 18.648], [6.173, 3.638, 21.927], [3.646, 9.01, 17.836], [2.253, 0.779, 15.145], [1.112, 6.918, 19.731], [7.424, 3.636, 23.513], [3.328, 8.889, 23.936], [6.132, 8.887, 23.881], [4.764, 8.888, 22.406], [2.704, 1.942, 16.841], [10.016, 8.886, 22.417], [3.327, 1.886, 23.935], [5.423, 5.438, 20.008], [3.643, 3.636, 22.118], [4.986, 8.893, 20.32], [5.226, 7.586, 17.99], [2.236, 5.068, 19.355], [3.648, 7.136, 22.126], [10.39, 5.082, 15.733], [4.763, 1.888, 22.406], [7.427, 0.134, 23.513], [0.883, 1.887, 23.894], [10.015, 1.887, 22.418], [2.177, 3.634, 23.516], [6.13, 0.053, 19.837], [9.275, 6.55, 13.612], [8.896, 7.139, 22.121], [6.127, 5.387, 23.883], [2.177, 7.136, 23.517], [6.174, 7.134, 21.925], [0.926, 7.139, 21.932], [2.085, 2.043, 19.884], [3.647, 0.138, 22.119], [7.88, 3.943, 18.734], [2.658, 9.547, 16.207], [2.182, 0.135, 23.518], [8.046, 4.028, 14.437], [6.318, 7.368, 19.673], [4.768, 3.294, 18.269], [9.814, 0.165, 18.313], [4.92, 1.815, 20.318], [0.88, 5.39, 23.885], [1.955, 5.866, 13.927], [8.57, 5.388, 23.936], [4.761, 5.385, 22.408], [1.24, 3.805, 16.33], [6.131, 1.889, 23.88], [5.857, 5.011, 16.549], [10.071, 1.958, 20.275], [6.222, 3.498, 19.697], [7.339, 1.634, 19.542], [8.9, 0.136, 22.127], [0.926, 0.135, 21.937], [6.175, 0.135, 21.927], [9.118, 8.502, 18.19], [10.011, 5.389, 22.412], [10.24, 4.545, 13.327], [5.831, 0.144, 13.687], [8.592, 3.161, 11.786], [0.331, 7.727, 14.637], [1.24, 2.613, 14.784], [8.473, 9.806, 13.26], [8.044, 5.612, 16.613], [4.57, 8.954, 13.991], [0.185, 3.238, 18.013], [6.596, 3.554, 12.586], [8.861, 8.09, 16.321], [6.769, 7.404, 10.162], [9.126, 1.671, 14.18], [8.5, 7.777, 11.662], [0.123, 7.22, 18.114], [4.087, 5.605, 18.058], [3.967, 1.241, 14.397], [4.655, 3.433, 15.642], [0.549, 10.35, 14.148], [2.98, 4.69, 16.441]]}, "structure_after_r2SCAN": {"cell_angstrom": [10.5, 10.5, 29.0], "elements": "O O O O Si O Si O O O O O Si O O Si Si Si O Si Si O O O Si O Si O O Si O O O Si O O O O O Si Si O O Si O O O O O Si Si O O O O O O Si Si O Si O O O Si Si O O Si O O Si O O Hf Hf O O O O O O O O O Hf Hf O Hf O Hf Hf Hf Hf O O Hf O Hf O O O O O O O O Hf Hf O Hf Hf Hf O O O Hf O O O O O O Hf O Hf O O O O O O Hf Hf O O O Hf O O O O Hf Hf La Eu O La O O La O O Eu O O O La O Eu O Eu O O", "tags": "10110000110111101011100100001110110111110001000101110100000011100101001011211212112221121211122221221211121222221122222121121111121221211112221211111111111111111111", "positions_angstrom": [[2.541, 7.208, 10.228], [8.443, 6.073, 7.602], [2.802, 4.497, 11.785], [4.595, 4.526, 13.552], [9.724, 2.888, 8.083], [2.887, 0.908, 7.787], [4.263, 3.494, 6.755], [10.034, 6.24, 5.592], [0.782, 9.092, 9.945], [2.22, 4.815, 9.382], [4.219, 4.968, 6.088], [9.342, 6.249, 10.352], [3.521, 1.782, 9.005], [3.944, 6.891, 12.533], [8.343, 2.648, 16.329], [7.697, 0.242, 5.613], [9.751, 0.543, 13.27], [8.454, 5.959, 5.968], [6.191, 1.27, 11.655], [2.043, 3.752, 10.591], [3.353, 5.426, 13.019], [3.634, 6.554, 7.95], [2.22, 6.694, 5.786], [10.122, 1.044, 11.743], [1.938, 1.7, 6.701], [7.77, 4.581, 5.378], [6.352, 8.117, 5.872], [4.83, 7.526, 5.728], [7.269, 4.865, 9.458], [5.721, 0.149, 10.58], [6.74, 5.682, 11.851], [3.028, 2.708, 5.999], [8.92, 8.83, 8.833], [8.792, 5.435, 9.07], [8.655, 2.882, 6.895], [9.396, 1.976, 9.399], [8.21, 7.36, 18.264], [5.238, 9.395, 11.579], [2.588, 2.263, 10.233], [9.744, 2.393, 10.94], [7.491, 9.409, 8.256], [9.236, 10.458, 5.169], [0.541, 7.594, 7.686], [1.598, 8.206, 11.087], [6.641, 9.567, 5.14], [3.904, 3.24, 8.347], [10.012, 4.357, 8.718], [6.895, 10.061, 9.64], [6.643, 8.289, 7.455], [3.303, 6.04, 9.429], [6.326, 5.967, 10.304], [2.687, 9.108, 11.936], [7.672, 0.173, 7.247], [6.582, 2.296, 14.399], [0.144, 10.117, 7.454], [0.609, 8.67, 5.285], [5.844, 3.1, 6.584], [0.024, 8.908, 8.534], [0.727, 7.261, 6.086], [7.322, 1.73, 5.06], [8.119, 2.764, 14.765], [0.519, 3.463, 11.076], [0.526, 7.635, 12.137], [1.306, 0.767, 5.529], [0.179, 10.134, 5.824], [4.102, 8.515, 12.533], [0.671, 2.4, 7.502], [4.741, 5.595, 10.062], [3.73, 6.478, 6.352], [7.495, 7.1, 5.326], [4.64, 0.8, 9.59], [7.357, 3.101, 5.967], [10.562, 5.896, 19.952], [2.799, 10.732, 18.72], [7.727, 7.646, 23.126], [1.161, 4.249, 19.444], [5.268, 0.616, 17.811], [8.875, 2.397, 23.554], [3.055, 7.972, 18.489], [9.201, 4.148, 21.741], [7.795, 9.662, 19.125], [0.28, 9.342, 19.844], [3.625, 5.893, 23.552], [1.227, 4.144, 21.548], [1.188, 9.396, 23.507], [1.015, 0.752, 19.428], [9.21, 2.707, 18.072], [8.876, 9.395, 23.554], [3.853, 2.077, 18.384], [6.476, 4.149, 21.541], [3.946, 9.468, 17.599], [2.384, 1.076, 14.962], [1.361, 7.427, 19.368], [7.727, 4.147, 23.128], [3.631, 9.4, 23.55], [6.434, 9.398, 23.495], [5.067, 9.399, 22.021], [3.151, 2.18, 16.543], [10.318, 9.397, 22.032], [3.63, 2.397, 23.55], [5.725, 5.928, 19.671], [3.946, 4.147, 21.733], [5.288, 9.401, 19.936], [5.524, 8.057, 17.622], [2.507, 5.612, 19.149], [3.951, 7.647, 21.741], [10.324, 5.663, 15.358], [5.066, 2.399, 22.02], [7.73, 0.645, 23.127], [1.186, 2.398, 23.509], [10.318, 2.398, 22.033], [2.48, 4.145, 23.131], [6.46, 0.558, 19.473], [8.877, 7.069, 13.59], [9.199, 7.65, 21.736], [6.43, 5.898, 23.498], [2.48, 7.647, 23.132], [6.477, 7.645, 21.539], [1.229, 7.65, 21.547], [2.313, 2.564, 19.494], [3.95, 0.649, 21.734], [8.132, 4.441, 18.359], [2.814, 9.882, 16.049], [2.485, 0.646, 23.132], [8.1, 4.263, 14.145], [6.61, 7.85, 19.294], [5.041, 3.732, 17.978], [10.124, 0.681, 17.96], [5.233, 2.28, 19.98], [1.182, 5.901, 23.499], [2.01, 5.618, 13.919], [8.872, 5.899, 23.55], [5.064, 5.896, 22.023], [1.32, 4.433, 15.72], [6.434, 2.4, 23.494], [5.97, 5.409, 16.216], [10.347, 2.482, 19.903], [6.522, 3.988, 19.343], [7.657, 2.148, 19.234], [9.203, 0.647, 21.741], [1.229, 0.646, 21.552], [6.478, 0.646, 21.541], [9.401, 9.024, 17.918], [10.314, 5.9, 22.026], [9.944, 5.241, 12.753], [5.922, 0.224, 13.641], [8.622, 3.299, 11.638], [0.26, 8.097, 14.667], [1.354, 2.814, 14.648], [8.51, 9.994, 13.144], [7.995, 6.252, 16.023], [4.631, 8.985, 13.954], [0.435, 3.811, 17.572], [6.523, 3.595, 12.336], [9.059, 8.806, 16.03], [6.72, 7.47, 10.007], [9.206, 1.858, 14.04], [8.343, 8.085, 11.52], [0.436, 7.782, 17.686], [4.295, 6.061, 17.739], [4.045, 1.357, 14.057], [4.819, 3.601, 15.539], [0.616, 10.521, 14.028], [3.116, 4.98, 16.279]]}, "run_times": ["melt and quench of 2 cells with the learned potential PET-MAD, 64 runs (164 atoms): 2,066 to 4,894 s each on 4 vCPUs (AMD EPYC, Intel Xeon).", "r²SCAN relaxation in VASP, 127 runs (164 atoms): 2,316 to 6,812 s each on 16 vCPUs (AMD EPYC, Intel Xeon).", "HSE06 single point in VASP, 4 runs (164 atoms): 1,960 to 2,099 s each on 16 vCPUs (AMD EPYC)."]}